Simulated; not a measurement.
{"formula": "Ir0.746Ag0.254", "space_group": "Fm-3m", "property": "random alloy", "of": {"alloy": "Ir1-xAgx", "x": 0.254}, "method": {"name": "r²SCAN on a special quasirandom cell of 63 atoms, at 0 K and without the entropy of mixing", "program": "The DFT code, and icet 4.0 for the arrangement", "known_error": "In our tests on six alloys of two metals, the mixing energy missed the measured or fitted one by 17 meV per atom on average, and by 48 in Cu–Au."}, "notes": ["Neither end member was found to have moments, and the cell was calculated without spin.", "The distances are means over each shared site's 12 nearest atoms.", "The formation energy is relative to fcc Ir and fcc Ag.", "Our list of phases has no other structure of this formula, so none was compared."], "structure": {"cell": {"a": 3.903}, "sites": [[{"Ir": 0.746, "Ag": 0.254}, "4a", 0, 0, 0]], "relaxed_in": "r²SCAN", "starting_structure": "one between the relaxed Ir and Ag, both begun in the structure of Ir, which is a measured one from the Crystallography Open Database"}, "values": {"mixing_energy_meV_per_atom": 284.4, "interaction_parameter_eV_per_shared_site": 1.501, "formation_energy_eV_per_atom": 0.284, "density_g_per_cm3": 19.08, "volume_Å3_per_atom": 14.86, "volume_above_vegards_law_percent": -0.6, "mean_nearest_neighbour_distances_Å": {"Ir–Ir": 2.73, "Ir–Ag": 2.81, "Ag–Ag": 2.75}}, "ground_state": {"method": "r²SCAN", "program": "dft", "energy_above_hull_meV_per_atom": 284}, "notes_on_the_results": {"notes": ["The mixing energy takes the end members on their usual meshes, and would be 285.5 meV per atom with them on the cell's own k-points. In our tests on small cells of metals, the k-points left errors of up to 4 meV per atom in the mixing energy.", "The structure is the supercell's average, in Ir's symmetry, and the atoms lie up to 0.26 Å from its sites. A learned potential took the relaxation's first steps, and DFT finished it."]}, "run_times": {"this_property": ["r²SCAN single point, 10 runs: from 1 s (1 atom, 16×16×16 k-mesh, light settings) to 35 s (1 atom, 7,560 k-points) on 4 vCPUs (AMD EPYC), summing to 88 s.", "r²SCAN single point (63 atoms, 120 k-points): 33 min on 16 vCPUs (AMD EPYC).", "r²SCAN relaxation, 4 runs (1 atom): from 4 s (18×18×18 k-mesh, 5 steps) to 8 s (23×23×23 k-mesh, 4 steps) on 4 vCPUs (AMD EPYC), summing to 25 s.", "r²SCAN relaxation (63 atoms, 48 k-points, 4 steps): 32 min on 16 vCPUs (AMD EPYC).", "r²SCAN single point with band energies, 2 runs (1 atom, 14×14×14 k-mesh): 2 s (bands at 413 k-points) and 2 s (bands at 376 k-points) on 4 vCPUs (AMD EPYC).", "r²SCAN single point with density of states (1 atom, 21×21×21 k-mesh): 2 s on 4 vCPUs (AMD EPYC).", "r²SCAN+SOC single point with density of states (1 atom, 21×21×21 k-mesh): 8 s on 4 vCPUs (AMD EPYC).", "The learned potential PET-MAD, first guess at the structure, which DFT may not use (1 atom): 13 s on 4 vCPUs (AMD EPYC).", "The learned potential PET-MAD, relaxations of the shaken end members, with the choice of their supercell (63 atoms): 45 s on 4 vCPUs (AMD EPYC).", "icet and the learned potential PET-MAD, search for a special quasirandom structure, and its relaxation to start DFT from (63 atoms): 38 s on 4 vCPUs (Intel Xeon).", "r²SCAN relaxation, unconverged (63 atoms, 48 k-points, 6 steps): 42 min on 16 vCPUs (AMD EPYC).", "Together these used 29 vCPU-hours.", "Of these, the runs added for a random alloy's supercell used 29 vCPU-hours.", "Its runs, timed or not, include those on its pure end members."]}}